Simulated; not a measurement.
{"material": "amorphous Si₆₄C₃₆ at 2.618 g/cm³", "family": "covalent amorphous films", "design": {"base": "Si", "second": "C", "second_percent": 36, "third": null, "third_percent": 0, "fourth": null, "fourth_percent": 0, "packing": 105}, "nominal_atomic_percent": {"C": 36.0, "Si": 64.0}, "method": "One cell of this glass, which learned potentials quenched from the melt and DFT then relaxed. One cell's values scatter about the glass's. Springs hindered gas molecules from forming while it was hot, and where there is Si they also hinder any O from bonding to C or H. The density is an input. So fast a quench leaves far more dangling bonds than a real film has, and the composition may really crystallise or unmix. VASP then calculated the cells in r²SCAN+rVV10 at one k-point, without spin. A cell counts as relaxed if no force is over 0.15 eV/Å. A learned potential proposes how the ions follow a strain or a field, and directions in which it slides are pinned. That can leave one cell's modulus a fifth too high. The moduli are Voigt's averages, an upper bound. Neighbours are counted within 0.4 Å of the sum of their covalent radii but not across four-membered rings, and their means are over the atoms other than hydrogen. The mean bond length averages each kind of bond's median, and leaves out bonds to hydrogen. The formation energy is from the elements' crystals and molecules, whose runs had their own cutoff and k-meshes, with no correction. The electrons' responses are plain r²SCAN's. The spectrum is of independent electrons on a finer mesh, with the empty bands raised by HSE06's shift. The index is at 633 nm, from ε∞ in a finite field, with that spectrum's dispersion. A defect's absorption can pull a cell's index below √ε∞.", "check_against_measurements": {"summary": "Against measurements on deposited films, at their measured densities, this method's mean error, and its root-mean-square error in a change, were: Young's modulus 15% high and 31% (9 cases, and 4 with no value); index 31% high and 76% (10 cases, and 7 with no value); dielectric constant κ 4% low and 23% (13 cases, and 1 with no value). Over amorphous materials of all sorts, they were 1% high and 2% for 50 bond lengths, and 1% high and 13% for 53 coordination numbers. The index did no better than predicting no change. No formation energy or thermal conductivity was compared.", "properties": {"Young's modulus": {"bar": "missed, with an error in a change of 31%, against a bar of 22% and 143% for predicting no change", "least_change_taken_as_resolved": "37%"}, "dielectric constant κ": {"bar": "missed, with an error in a change of 23%, against a bar of 15% and 40% for predicting no change", "least_change_taken_as_resolved": "27%"}, "mean bond length": {"bar": "missed, with an error in a change of 2.7% among films, against a bar of 2% and 22% for predicting no change", "least_change_taken_as_resolved": "4%"}, "mean coordination number": {"bar": "missed, with an error in a change of 13% (15% among films), against a bar of 10% and 69% for predicting no change", "least_change_taken_as_resolved": "17%"}}, "failed": {"refractive index": "an error in a change of 76%, against a bar of 3.5% and 18% for predicting no change"}}, "atoms_in_the_cell": {"C": 36, "Si": 64}, "density_g_per_cm3": 2.618, "youngs_modulus_gpa": 193.022, "mean_coordination": 3.94, "mean_bond_length_angstrom": 2.063, "formation_energy_ev_per_atom": 0.264, "pressure_gpa": -7.136, "bulk_modulus_gpa": 98.309, "shear_modulus_gpa": 82.294, "failures": [], "structure_from_the_learned_potential": {"cubic_cell_side_angstrom": 11.225, "positions_angstrom": {"C": [[2.527, 8.937, 2.943], [4.922, 4.494, 10.209], [4.774, 2.377, 7.591], [10.049, 5.468, 0.559], [2.896, 6.916, 9.317], [2.121, 4.071, 11.163], [4.588, 11.049, 1.553], [3.987, 10.292, 8.064], [0.741, 6.26, 2.061], [3.412, 6.739, 0.855], [0.885, 9.323, 8.423], [5.874, 10.581, 9.877], [8.615, 8.447, 0.526], [2.669, 8.217, 6.225], [0.269, 7.934, 10.701], [7.849, 0.038, 0.852], [3.356, 6.455, 3.781], [7.1, 1.997, 9.704], [8.72, 10.172, 9.055], [6.081, 7.353, 2.438], [7.205, 4.416, 3.49], [4.977, 2.538, 4.53], [10.955, 9.318, 2.315], [10.991, 10.845, 10.952], [10.301, 4.1, 3.669], [7.114, 5.316, 0.595], [8.887, 2.826, 1.219], [8.962, 6.921, 3.098], [8.24, 1.424, 3.935], [6.52, 8.423, 7.475], [2.861, 9.704, 10.858], [5.99, 2.435, 1.319], [3.911, 1.576, 10.356], [5.547, 7.731, 10.362], [6.768, 0.154, 6.826], [4.5, 4.445, 2.11]], "Si": [[9.303, 9.074, 5.878], [2.857, 10.212, 1.492], [9.902, 4.652, 5.511], [5.763, 3.082, 6.065], [5.233, 2.663, 9.417], [0.102, 1.356, 10.154], [4.35, 1.589, 0.977], [2.341, 9.829, 7.273], [2.332, 7.104, 2.353], [3.562, 8.166, 4.498], [4.857, 0.47, 6.967], [7.846, 11.17, 2.824], [0.901, 9.43, 3.825], [2.066, 5.393, 4.622], [3.68, 7.946, 10.711], [4.531, 6.244, 2.33], [1.046, 3.448, 3.51], [6.989, 9.591, 6.053], [9.746, 7.122, 10.868], [0.331, 7.889, 1.259], [4.006, 10.986, 9.807], [5.512, 9.047, 8.891], [1.669, 0.904, 6.616], [7.501, 1.792, 0.451], [7.666, 1.543, 5.727], [0.094, 6.108, 7.298], [5.637, 4.142, 0.677], [5.782, 8.655, 3.963], [9.074, 10.191, 10.949], [0.385, 11.077, 1.503], [1.002, 7.499, 5.531], [6.152, 10.455, 0.504], [10.701, 2.345, 1.0], [0.524, 4.625, 0.782], [6.203, 5.961, 10.198], [9.293, 6.571, 8.617], [8.308, 8.587, 8.06], [8.871, 6.834, 5.001], [6.607, 8.253, 0.71], [3.267, 5.422, 10.597], [8.689, 3.079, 3.138], [9.102, 8.786, 2.401], [3.454, 6.775, 7.453], [7.205, 0.222, 8.818], [5.695, 3.329, 3.056], [10.271, 5.704, 2.545], [7.077, 5.062, 5.338], [7.328, 5.398, 8.289], [2.2, 4.87, 6.879], [8.684, 4.341, 0.11], [2.265, 2.486, 10.009], [9.298, 2.76, 7.012], [7.387, 6.005, 2.417], [4.148, 0.91, 4.705], [2.923, 3.443, 1.68], [1.085, 7.439, 9.047], [10.905, 1.216, 7.773], [2.856, 2.722, 7.661], [5.467, 10.83, 3.21], [0.983, 9.638, 10.251], [5.887, 6.7, 6.899], [10.372, 10.163, 7.874], [8.235, 3.4, 9.079], [1.668, 0.998, 4.292]]}}, "structure_relaxed_by_dft": {"cubic_cell_side_angstrom": 11.225, "positions_angstrom": {"C": [[2.52, 8.909, 2.931], [4.919, 4.498, 10.194], [4.769, 2.39, 7.581], [10.032, 5.478, 0.532], [2.912, 6.925, 9.323], [2.113, 4.067, 11.156], [4.593, 11.047, 1.566], [3.996, 10.283, 8.083], [0.741, 6.254, 2.029], [3.413, 6.727, 0.853], [0.893, 9.32, 8.419], [5.88, 10.596, 9.888], [8.634, 8.444, 0.523], [2.703, 8.214, 6.214], [0.299, 7.938, 10.72], [7.855, 0.04, 0.868], [3.383, 6.425, 3.78], [7.107, 1.998, 9.7], [8.722, 10.176, 9.071], [6.087, 7.359, 2.433], [7.194, 4.41, 3.478], [4.914, 2.575, 4.522], [10.96, 9.335, 2.327], [10.988, 10.853, 10.963], [10.364, 4.057, 3.658], [7.09, 5.333, 0.586], [8.862, 2.857, 1.215], [8.957, 6.879, 3.113], [8.234, 1.431, 3.944], [6.498, 8.413, 7.496], [2.852, 9.725, 10.861], [5.985, 2.428, 1.301], [3.907, 1.583, 10.353], [5.544, 7.763, 10.367], [6.778, 0.142, 6.821], [4.502, 4.44, 2.088]], "Si": [[9.305, 9.022, 5.908], [2.869, 10.206, 1.504], [10.045, 4.638, 5.51], [5.77, 3.082, 6.052], [5.232, 2.667, 9.406], [0.081, 1.349, 10.138], [4.339, 1.594, 0.983], [2.355, 9.822, 7.278], [2.352, 7.056, 2.362], [3.587, 8.147, 4.488], [4.862, 0.473, 6.966], [7.822, 11.194, 2.833], [0.902, 9.404, 3.83], [2.088, 5.363, 4.619], [3.676, 7.958, 10.733], [4.548, 6.233, 2.319], [1.09, 3.417, 3.505], [6.987, 9.573, 6.069], [9.756, 7.139, 10.86], [0.337, 7.903, 1.276], [4.008, 10.997, 9.821], [5.491, 9.066, 8.896], [1.663, 0.886, 6.608], [7.507, 1.788, 0.449], [7.64, 1.566, 5.736], [0.131, 6.152, 7.318], [5.632, 4.135, 0.662], [5.788, 8.657, 3.963], [9.074, 10.192, 10.961], [0.377, 11.092, 1.515], [1.031, 7.49, 5.518], [6.158, 10.459, 0.512], [10.685, 2.41, 0.97], [0.506, 4.676, 0.738], [6.167, 5.98, 10.185], [9.322, 6.58, 8.604], [8.288, 8.587, 8.084], [8.834, 6.7, 5.046], [6.62, 8.251, 0.718], [3.269, 5.42, 10.605], [8.684, 3.081, 3.148], [9.098, 8.757, 2.418], [3.48, 6.788, 7.47], [7.209, 0.225, 8.823], [5.679, 3.317, 3.042], [10.28, 5.684, 2.548], [6.903, 5.158, 5.294], [7.338, 5.43, 8.303], [2.233, 4.887, 6.875], [8.649, 4.368, 0.105], [2.257, 2.474, 9.995], [9.306, 2.802, 6.994], [7.383, 5.986, 2.407], [4.14, 0.924, 4.693], [2.908, 3.453, 1.685], [1.106, 7.446, 9.068], [10.887, 1.197, 7.741], [2.847, 2.714, 7.645], [5.465, 10.819, 3.237], [0.979, 9.647, 10.254], [5.862, 6.699, 6.953], [10.363, 10.129, 7.883], [8.226, 3.416, 9.074], [1.678, 0.959, 4.272]]}}, "run_times": ["melt and quenches on learned NEPs in LAMMPS, and an anneal on PET-MAD-S 1.6, 6 runs (100 atoms): 3,232 to 4,983 s each on 4 vCPUs (AMD EPYC).", "r²SCAN+rVV10 relaxation in VASP, 6 runs (100 atoms): 273 to 823 s each on 16 vCPUs (AMD EPYC).", "r²SCAN response to a field in VASP, 3 runs (100 atoms): 1,161 to 1,944 s each on 16 vCPUs (AMD EPYC).", "r²SCAN+rVV10 force constants in VASP, 3 runs (100 atoms): 406 to 523 s each on 16 vCPUs (AMD EPYC).", "r²SCAN+rVV10 elastic constants in VASP, 6 runs (100 atoms): 728 to 2,220 s each on 16 vCPUs (AMD EPYC, Intel Xeon).", "HSE06 levels in VASP, 4 runs (100 atoms): 61 to 176 s each on 16 vCPUs (AMD EPYC).", "r²SCAN optical spectrum in VASP, 4 runs (100 atoms): 308 to 465 s each on 16 vCPUs (AMD EPYC).", "r²SCAN response to a field in VASP, with no result: 61 s on 16 vCPUs (AMD EPYC)."]}